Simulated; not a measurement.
{"material": "amorphous Y₀.₉Ti₀.₁O₀.₉₄N₀.₄ on monolayer WSe₂", "family": "amorphous insulators on monolayer channels", "design": {"channel": "WSe2", "host": "Y", "guest": "Ti", "share": 0.1, "nitrogen": 0.3}, "what": "one periodic stack of amorphous Y₀.₉Ti₀.₁O₀.₉₄N₀.₄ and monolayer WSe₂, with two interfaces", "formula": "Ti5W12Y45H8N21O50Se24", "method": "A stack is periodic, with one perfect trigonal prismatic sheet of 12 formula units between the two faces of a film of the insulator. The film was melted and quenched alone by the learned potential PET-MAD, with every mass set to 25 u, and four hydrogens on each face, which extra anions balance (two H₂O in an oxide). Restraints kept it within 21 Å, the anions apart, and each hydrogen on an anion near its face. That potential, with D3's dispersion, laid the sheet on the film and set the stack's height. Then r²SCAN+rVV10 relaxed its atoms for up to about eight steps at Γ, and r²SCAN at one other k-point lined up the sheet and the film's middle by the potentials at their atoms. The insulator's edges are medians over 6 cells of the glass alone, which PET-MAD quenched and r²SCAN relaxed. They are from PBE0 with 1/ε∞ of exact exchange, in one snapshot of PET-MAD's zero-point and 300 K vibrations. The sheet is cut from the 2H crystal, as r²SCAN+rVV10 relaxes that. Its edges are the free sheet's in HSE06, each moved as spin–orbit coupling moves r²SCAN's. The code is our DFT code, but for the crystal, the spin–orbit shifts and the glass's ε∞, which are VASP's.", "check_against_measurements": {"summary": "This method failed its check, against 20 barriers for holes by photoemission on MoS₂ and WS₂ of one or more layers. A change of insulator was 1.31 eV off (root mean square), where 0.5 was allowed and predicting no change gives 1.28. The values were 1.0 eV off, and the worst, one each of TiO₂ and ZnO, 2.5 eV. Three changes of channel on silica were 0.95 eV off, against 0.57. Six conduction edges by internal photoemission were from 0.4 eV too low to 1.4 eV too high. These figures are from before hydrogen was tethered to the anions in the melt. The channel's gap, which the barrier for electrons subtracts, is unchecked, as are the density, the permittivity and the bonds.", "properties": {}}, "caveats": ["The barriers rest on the dipoles of the film's faces, which the potential and the assumed amount of hydrogen set, and the standard errors leave that out. The potential feels no long-range field, and nothing keeps a film unpolarised. So a stack's barriers are for the film's middle, between faces whose own can differ by 2 eV. An insulator that is grown on a sheet may meet it quite differently, and its screening of the sheet's gap isn't included.", "A stack has a gap if r²SCAN gives it over 0.3 eV at its one k-point. The others are averaged in, and the mean is unsound if they are the majority.", "By our own rule, a cell is partly crystallised if its cations' strongest Bragg peak is over half a perfect crystal's. Glassy ones have 0.15 to 0.4 of it, and some lie between.", "The hybrid's gaps of these glasses can miss those of real films by about 2 eV either way. Silica's is 9.9 eV against a measured 8.9 (Afanas'ev and Stesmans, 2000).", "The quick quench leaves defects in some films, such as molecules of water, or silicon with under four anions."], "this_stack": {"electron_barrier_ev": 2.125, "hole_barrier_ev": 0.147, "r2scan_gap_at_one_k_point_ev": 0.815}, "mean_of_all_stacks": {"electron_barrier_ev": 2.295, "hole_barrier_ev": -0.026, "percent_with_a_gap": 100.0}, "partly_crystallised": false, "strongest_bragg_peak_of_the_cations": 0.462, "closest_pair_across_without_hydrogen": {"atoms": "Se–O", "angstrom": 2.71}, "hydrogens_on_no_anion": 0, "oxygens_with_two_or_more_hydrogens": 0, "quench_ps": 15.0, "structure_from_learned_potential": {"lattice_angstrom": [[11.424, 0.0, 0.0], [-5.712, 9.894, 0.0], [0.0, 0.0, 25.034]], "sites_fractional": [["W", 0.1689, 0.6869, 0.0653], ["Se", 0.8355, 0.3542, 0.9986], ["Se", 0.8362, 0.3544, 0.1322], ["W", 0.335, 0.021, 0.0657], ["Se", 0.0019, 0.6909, 0.0009], ["Se", 0.0024, 0.6889, 0.1313], ["W", 0.17, 0.1877, 0.0645], ["Se", 0.8348, 0.8527, 0.9994], ["Se", 0.8352, 0.8541, 0.1328], ["W", 0.336, 0.5205, 0.0643], ["Se", 0.0016, 0.1866, 0.999], ["Se", 0.0021, 0.1861, 0.131], ["W", 0.5025, 0.8529, 0.0665], ["Se", 0.1673, 0.5202, 0.9984], ["Se", 0.1693, 0.5185, 0.1303], ["W", 0.5006, 0.3522, 0.0648], ["Se", 0.1695, 0.0204, 0.9984], ["Se", 0.17, 0.024, 0.1318], ["W", 0.6677, 0.6872, 0.0663], ["Se", 0.3359, 0.354, 0.9972], ["Se", 0.3351, 0.3541, 0.1308], ["W", 0.8352, 0.0194, 0.0656], ["Se", 0.5033, 0.6882, 0.9988], ["Se", 0.4997, 0.6853, 0.1327], ["W", 0.6703, 0.1877, 0.0655], ["Se", 0.3368, 0.8543, 0.0002], ["Se", 0.3342, 0.853, 0.1321], ["W", 0.8353, 0.5197, 0.0656], ["Se", 0.5026, 0.1855, 0.9987], ["Se", 0.503, 0.186, 0.1312], ["W", 0.0033, 0.8578, 0.0661], ["Se", 0.6689, 0.5205, 1.0], ["Se", 0.6672, 0.5179, 0.1317], ["W", 0.0009, 0.3533, 0.065], ["Se", 0.6682, 0.0192, 0.9997], ["Se", 0.6696, 0.0207, 0.1323], ["O", 0.7125, 0.4519, 0.3519], ["Y", 0.6948, 0.3765, 0.2701], ["O", 0.0425, 0.1515, 0.467], ["N", 0.3353, 0.1918, 0.4665], ["Y", 0.1451, 0.0737, 0.5224], ["Y", 0.4567, 0.183, 0.7645], ["Y", 0.7157, 0.5416, 0.6333], ["O", 0.9901, 0.9114, 0.5747], ["Y", 0.7403, 0.2806, 0.6945], ["O", 0.6762, 0.2388, 0.7769], ["Y", 0.7742, 0.8362, 0.5848], ["N", 0.4948, 0.4807, 0.452], ["Y", 0.6765, 0.054, 0.2806], ["N", 0.1372, 0.6256, 0.246], ["O", 0.8992, 0.3158, 0.4613], ["N", 0.8925, 0.2204, 0.7074], ["Y", 0.8146, 0.0589, 0.4633], ["O", 0.2524, 0.1477, 0.8018], ["O", 0.1278, 0.4021, 0.6438], ["Y", 0.1495, 0.5951, 0.607], ["O", 0.7709, 0.7228, 0.3899], ["Y", 0.6941, 0.8734, 0.7113], ["N", 0.6781, 0.8386, 0.5035], ["Y", 0.6927, 0.6567, 0.474], ["Y", 0.0528, 0.0792, 0.7585], ["Y", 0.4871, 0.8442, 0.5239], ["O", 0.5729, 0.8298, 0.3121], ["N", 0.903, 0.1611, 0.5744], ["Y", 0.1642, 0.1533, 0.3927], ["O", 0.3584, 0.7319, 0.5923], ["Ti", 0.7232, 0.1138, 0.5809], ["O", 0.0287, 0.8785, 0.8837], ["O", 0.5849, 0.1878, 0.3249], ["Y", 0.3774, 0.0642, 0.2832], ["Y", 0.0467, 0.5401, 0.4332], ["O", 0.4077, 0.0269, 0.8188], ["N", 0.0336, 0.5372, 0.533], ["Y", 0.4661, 0.9599, 0.8853], ["O", 0.509, 0.1114, 0.6873], ["O", 0.1609, 0.9623, 0.2526], ["O", 0.8577, 0.0563, 0.8786], ["O", 0.9337, 0.5582, 0.9013], ["O", 0.6291, 0.2604, 0.4415], ["O", 0.3112, 0.0841, 0.3677], ["Ti", 0.9203, 0.7009, 0.8807], ["Y", 0.3652, 0.5281, 0.3943], ["O", 0.084, 0.7386, 0.6317], ["Y", 0.1164, 0.9605, 0.6468], ["N", 0.3272, 0.3406, 0.3577], ["N", 0.1033, 0.9101, 0.7357], ["Y", 0.7766, 0.2654, 0.38], ["O", 0.9428, 0.4037, 0.8078], ["O", 0.6568, 0.9541, 0.6244], ["N", 0.0844, 0.1414, 0.6717], ["Y", 0.0329, 0.0591, 0.2551], ["N", 0.4971, 0.3839, 0.6597], ["Y", 0.8368, 0.1849, 0.8119], ["O", 0.9831, 0.4348, 0.3593], ["O", 0.2648, 0.3425, 0.5442], ["O", 0.1143, 0.8913, 0.4776], ["Y", 0.4955, 0.3007, 0.387], ["O", 0.0369, 0.7077, 0.3736], ["Y", 0.2834, 0.3149, 0.6327], ["Y", 0.4875, 0.2052, 0.6141], ["Y", 0.7688, 0.4469, 0.804], ["O", 0.4802, 0.0182, 0.5743], ["O", 0.5541, 0.3213, 0.5368], ["O", 0.494, 0.8379, 0.7207], ["Y", 0.3361, 0.3908, 0.2743], ["Y", 0.0767, 0.7615, 0.2853], ["N", 0.7049, 0.7148, 0.6637], ["Y", 0.0784, 0.3436, 0.5118], ["Y", 0.0215, 0.6866, 0.7242], ["O", 0.126, 0.2773, 0.257], ["N", 0.1754, 0.6359, 0.7583], ["N", 0.8506, 0.5667, 0.4523], ["N", 0.4697, 0.2976, 0.2521], ["O", 0.3872, 0.897, 0.4613], ["N", 0.8364, 0.6261, 0.2618], ["O", 0.337, 0.4804, 0.7487], ["Y", 0.1113, 0.5804, 0.8519], ["N", 0.7687, 0.0673, 0.3783], ["N", 0.2887, 0.5342, 0.8593], ["O", 0.0123, 0.0092, 0.339], ["O", 0.8232, 0.9852, 0.2606], ["O", 0.481, 0.9716, 0.2429], ["Y", 0.3013, 0.3591, 0.8228], ["Y", 0.7789, 0.894, 0.342], ["O", 0.2499, 0.7946, 0.8693], ["Y", 0.3989, 0.7009, 0.7889], ["Y", 0.1048, 0.4195, 0.7401], ["O", 0.7326, 0.6557, 0.879], ["O", 0.0883, 0.2684, 0.7982], ["O", 0.8315, 0.9846, 0.7784], ["Y", 0.4758, 0.1077, 0.4922], ["O", 0.534, 0.394, 0.7963], ["O", 0.542, 0.8423, 0.8548], ["O", 0.8249, 0.2857, 0.2702], ["Ti", 0.4166, 0.3509, 0.5048], ["Y", 0.2355, 0.892, 0.4065], ["O", 0.2055, 0.4917, 0.448], ["N", 0.8028, 0.498, 0.7146], ["O", 0.9519, 0.6767, 0.8114], ["Y", 0.3768, 0.7596, 0.2762], ["Y", 0.9935, 0.7254, 0.536], ["O", 0.611, 0.7172, 0.7776], ["Y", 0.5511, 0.5324, 0.7306], ["Y", 0.7277, 0.8458, 0.8461], ["Ti", 0.983, 0.216, 0.6472], ["N", 0.2742, 0.1229, 0.5979], ["Y", 0.7765, 0.3888, 0.5095], ["Y", 0.186, 0.9193, 0.8207], ["O", 0.7289, 0.2763, 0.6018], ["O", 0.3093, 0.5528, 0.3093], ["O", 0.6696, 0.0909, 0.5102], ["Ti", 0.8454, 0.6136, 0.3839], ["Y", 0.4401, 0.9021, 0.6519], ["O", 0.677, 0.1615, 0.8786], ["O", 0.2832, 0.8464, 0.3248], ["N", 0.7768, 0.6401, 0.5535], ["Y", 0.0493, 0.4157, 0.282], ["H", 0.8512, 0.6508, 0.222], ["H", 0.4584, 0.2956, 0.2114], ["H", 0.7668, 0.6532, 0.2724], ["H", 0.1171, 0.6239, 0.2063], ["H", 0.7256, 0.1767, 0.9117], ["H", 0.8982, 0.0883, 0.9129], ["H", 0.6756, 0.5975, 0.9074], ["H", 0.3352, 0.5785, 0.8946]]}, "structure_after_r2scan": {"lattice_angstrom": [[11.424, 0.0, 0.0], [-5.712, 9.894, 0.0], [0.0, 0.0, 25.034]], "sites_fractional": [["W", 0.1561, 0.7031, 0.0645], ["Se", 0.8205, 0.3704, 0.9973], ["Se", 0.8233, 0.3712, 0.1317], ["W", 0.3217, 0.0359, 0.0659], ["Se", 0.9894, 0.7085, 0.0003], ["Se", 0.9905, 0.7043, 0.1318], ["W", 0.1562, 0.2049, 0.0644], ["Se", 0.8221, 0.8688, 0.9987], ["Se", 0.8212, 0.8699, 0.1333], ["W", 0.3227, 0.5359, 0.0636], ["Se", 0.988, 0.202, 0.9978], ["Se", 0.9885, 0.2038, 0.1312], ["W", 0.4885, 0.8697, 0.0667], ["Se", 0.1551, 0.5366, 0.9967], ["Se", 0.1552, 0.5331, 0.1292], ["W", 0.4881, 0.3681, 0.065], ["Se", 0.1555, 0.0366, 0.9985], ["Se", 0.1564, 0.0407, 0.1322], ["W", 0.6559, 0.7035, 0.0659], ["Se", 0.3231, 0.3694, 0.9971], ["Se", 0.3227, 0.3708, 0.1313], ["W", 0.8223, 0.0351, 0.0653], ["Se", 0.4906, 0.7051, 0.9986], ["Se", 0.4868, 0.7011, 0.1326], ["W", 0.6567, 0.2034, 0.0652], ["Se", 0.324, 0.8713, 0.9992], ["Se", 0.3202, 0.868, 0.1329], ["W", 0.8227, 0.5368, 0.065], ["Se", 0.4886, 0.2011, 0.9983], ["Se", 0.4896, 0.2013, 0.1315], ["W", 0.9889, 0.8729, 0.0664], ["Se", 0.6549, 0.536, 0.9991], ["Se", 0.655, 0.5349, 0.1319], ["W", 0.9871, 0.3691, 0.0635], ["Se", 0.6547, 0.0346, 0.9996], ["Se", 0.6574, 0.0372, 0.1327], ["O", 0.712, 0.4475, 0.3536], ["Y", 0.7025, 0.3741, 0.2726], ["O", 0.0463, 0.1468, 0.4688], ["N", 0.3383, 0.1897, 0.4678], ["Y", 0.1481, 0.0698, 0.5241], ["Y", 0.4576, 0.1764, 0.7636], ["Y", 0.7207, 0.5375, 0.6338], ["O", 0.9938, 0.9045, 0.5747], ["Y", 0.7401, 0.273, 0.6933], ["O", 0.6767, 0.2336, 0.7762], ["Y", 0.7778, 0.8291, 0.5845], ["N", 0.5006, 0.4746, 0.4523], ["Y", 0.6872, 0.0545, 0.2758], ["N", 0.1471, 0.623, 0.2472], ["O", 0.8997, 0.3107, 0.4628], ["N", 0.892, 0.2137, 0.7082], ["Y", 0.8195, 0.0499, 0.4653], ["O", 0.256, 0.1431, 0.804], ["O", 0.1291, 0.397, 0.6455], ["Y", 0.1529, 0.5902, 0.6075], ["O", 0.7771, 0.7218, 0.3893], ["Y", 0.699, 0.87, 0.7108], ["N", 0.6833, 0.8318, 0.504], ["Y", 0.6986, 0.6528, 0.4736], ["Y", 0.0539, 0.0734, 0.7589], ["Y", 0.493, 0.8412, 0.5247], ["O", 0.5904, 0.8383, 0.3068], ["N", 0.9073, 0.1572, 0.5748], ["Y", 0.167, 0.1438, 0.3955], ["O", 0.3613, 0.7275, 0.5921], ["Ti", 0.7273, 0.1094, 0.5807], ["O", 0.0094, 0.8775, 0.8777], ["O", 0.6016, 0.1817, 0.322], ["Y", 0.3878, 0.0625, 0.2847], ["Y", 0.045, 0.5307, 0.4323], ["O", 0.4065, 0.0122, 0.8142], ["N", 0.0363, 0.5323, 0.5334], ["Y", 0.4635, 0.9505, 0.8823], ["O", 0.5095, 0.1047, 0.6872], ["O", 0.1737, 0.9603, 0.25], ["O", 0.8359, 0.0494, 0.8859], ["O", 0.9504, 0.5695, 0.908], ["O", 0.6307, 0.2541, 0.4422], ["O", 0.3234, 0.0819, 0.3697], ["Ti", 0.9222, 0.6964, 0.8793], ["Y", 0.367, 0.5214, 0.3978], ["O", 0.0919, 0.736, 0.6326], ["Y", 0.1176, 0.9552, 0.6473], ["N", 0.3233, 0.3324, 0.3601], ["N", 0.105, 0.9059, 0.7368], ["Y", 0.7762, 0.2523, 0.3835], ["O", 0.9426, 0.396, 0.8116], ["O", 0.6583, 0.949, 0.6235], ["N", 0.0855, 0.1352, 0.6725], ["Y", 0.0497, 0.0616, 0.2569], ["N", 0.4998, 0.3796, 0.6599], ["Y", 0.8327, 0.178, 0.8119], ["O", 0.9753, 0.4234, 0.3574], ["O", 0.2689, 0.3417, 0.5454], ["O", 0.1209, 0.8914, 0.477], ["Y", 0.4982, 0.3006, 0.3899], ["O", 0.0432, 0.7021, 0.3734], ["Y", 0.2855, 0.3119, 0.6337], ["Y", 0.4883, 0.2002, 0.6143], ["Y", 0.7712, 0.4424, 0.8009], ["O", 0.4797, 0.013, 0.5741], ["O", 0.5556, 0.3146, 0.5371], ["O", 0.4984, 0.8325, 0.7195], ["Y", 0.3438, 0.3928, 0.2781], ["Y", 0.087, 0.7617, 0.2861], ["N", 0.709, 0.7104, 0.6637], ["Y", 0.0802, 0.3399, 0.5128], ["Y", 0.0283, 0.6839, 0.7239], ["O", 0.1365, 0.2801, 0.2564], ["N", 0.1777, 0.6291, 0.7592], ["N", 0.8559, 0.565, 0.4517], ["N", 0.4779, 0.2988, 0.2558], ["O", 0.3918, 0.8911, 0.4615], ["N", 0.8431, 0.6267, 0.2657], ["O", 0.3384, 0.4742, 0.7485], ["Y", 0.1139, 0.5791, 0.8522], ["N", 0.7838, 0.0636, 0.3796], ["N", 0.2917, 0.5314, 0.8596], ["O", 0.024, 0.9989, 0.3385], ["O", 0.8417, 0.9924, 0.2586], ["O", 0.4863, 0.9689, 0.2406], ["Y", 0.3037, 0.3547, 0.8223], ["Y", 0.7897, 0.8938, 0.3402], ["O", 0.2437, 0.7948, 0.8741], ["Y", 0.4017, 0.694, 0.7863], ["Y", 0.104, 0.4125, 0.7415], ["O", 0.7336, 0.6435, 0.8742], ["O", 0.0902, 0.262, 0.7996], ["O", 0.834, 0.9805, 0.78], ["Y", 0.4773, 0.1012, 0.4926], ["O", 0.5365, 0.3892, 0.7956], ["O", 0.5419, 0.8344, 0.8532], ["O", 0.8327, 0.2864, 0.2582], ["Ti", 0.4197, 0.347, 0.5065], ["Y", 0.2409, 0.8858, 0.407], ["O", 0.2037, 0.4843, 0.4479], ["N", 0.8114, 0.4919, 0.7139], ["O", 0.961, 0.666, 0.8124], ["Y", 0.3874, 0.7601, 0.2776], ["Y", 0.9992, 0.7223, 0.5357], ["O", 0.6155, 0.7129, 0.7765], ["Y", 0.5525, 0.5274, 0.73], ["Y", 0.7297, 0.8389, 0.8454], ["Ti", 0.9853, 0.2115, 0.6482], ["N", 0.2757, 0.1211, 0.5996], ["Y", 0.7781, 0.3873, 0.5109], ["Y", 0.1858, 0.9179, 0.8206], ["O", 0.7297, 0.2702, 0.6018], ["O", 0.3329, 0.5608, 0.3133], ["O", 0.6702, 0.0802, 0.5105], ["Ti", 0.85, 0.6112, 0.3833], ["Y", 0.4417, 0.8969, 0.6514], ["O", 0.6701, 0.1506, 0.8779], ["O", 0.2917, 0.8465, 0.3248], ["N", 0.7812, 0.6323, 0.5534], ["Y", 0.0449, 0.4063, 0.2803], ["H", 0.8552, 0.6573, 0.2266], ["H", 0.4615, 0.3021, 0.2155], ["H", 0.7708, 0.6479, 0.2788], ["H", 0.1203, 0.6265, 0.2086], ["H", 0.7236, 0.1427, 0.9061], ["H", 0.9215, 0.0735, 0.902], ["H", 0.6608, 0.5714, 0.8938], ["H", 0.3432, 0.5845, 0.8929]]}, "definitions": "The barrier for holes is the channel's valence edge less the insulator's, and that for electrons is the insulator's conduction edge less the channel's. By our own rule, the glass's valence edge passes over one filled level for every 20 anions, which in oxides usually puts it 0.2 to 0.7 eV under the highest, and with nitrogen can put it further. Its conduction edge passes over up to as many empty levels that are spread over fewer than ten atoms.", "run_times": ["r²SCAN and HSE06 on the channel in our DFT code, 2 runs (3 to 12 atoms): 24 to 45 s each on 16 vCPUs (AMD EPYC, Intel Xeon).", "melt, quench and vibrations of the glass with PET-MAD, 6 runs (101 atoms): 1,977 to 2,449 s each on 4 vCPUs (AMD EPYC).", "r²SCAN relaxation of the glass in our DFT code, 6 runs (101 atoms): 224 to 475 s each on 16 vCPUs (AMD EPYC, Intel Xeon).", "levels of the glass in our DFT code, once with HSE06 and twice with dielectric-dependent PBE0, 6 runs (101 atoms): 258 to 420 s each on 16 vCPUs (AMD EPYC).", "melt and quench of the film with PET-MAD, 16 runs (129 atoms): 1,129 to 3,115 s each on 4 vCPUs (AMD EPYC, Intel Xeon).", "relaxation of the sheet on the film with PET-MAD and D3, 16 runs (165 atoms): 224 to 1,116 s each on 4 vCPUs (AMD EPYC, Intel Xeon).", "r²SCAN+rVV10 relaxation of the stack in our DFT code, 16 runs (165 atoms): 97 to 572 s each on 16 vCPUs (AMD EPYC, Intel Xeon)."]}